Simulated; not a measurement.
{"formula": "Tl2In3Br5", "space_group": "C2/m", "property": "band gap", "method": {"name": "HSE06, without phonons or spin–orbit coupling, but for the values that name the coupling", "program": "dft", "known_error": "In our tests on 150 semiconductors to which it gave 1 to 4 eV, HSE06 missed the measured gap by 0.3 eV on average, and was up to about 1 eV too narrow in ionic ones."}, "notes": ["The change that spin–orbit coupling makes to the gap is from HSE06 made self-consistent with it.", "In our tests on five halides of Tl or Pb, HSE06's gap with the coupling was 0.4 to 1.0 eV narrower than the measured one.", "Coordinates of k are in the reciprocal axes of the conventional cell."], "structure": {"cell": {"a": 15.385, "b": 4.651, "c": 11.385, "beta": 119.46}, "sites": [["Tl", "4i", 0.2011, 1, 0.8009], ["In", "2a", 0, 1, 0], ["In", "4i", 0.3998, 1, 0.598], ["Br", "2c", 0, 1, 0.5], ["Br", "4i", 0.1985, 1, 0.3004], ["Br", "4i", 0.4019, 1, 0.1016]], "relaxed_in": "r²SCAN+rVV10", "starting_structure": "a calculated one from the Alexandria database"}, "values": {"band_gap_eV": 1.93, "gap_type": "direct", "valence_top_at": "zone-boundary point k = (0.5, 0.5, −0.5)", "conduction_bottom_at": "zone-boundary point k = (0.5, 0.5, −0.5)", "least_direct_gap_eV": 1.93, "band_gap_with_spin_orbit_eV": 1.83, "least_direct_gap_with_spin_orbit_eV": 1.83}, "ground_state": {"method": "r²SCAN+rVV10", "program": "dft", "energy_above_hull_meV_per_atom": 60, "band_gap_eV": 1.53, "band_gap_with_spin_orbit_eV": 1.43, "magnetic_order": "none"}, "notes_on_the_results": {"notes": ["The conduction bands are as low at the zone-boundary point k = (0, 0, 0.5), to within 0.01 eV.", "The remaining notes are on the crystal's structure and ground state.", "The crystal's relaxation began in space group P-1 with 10 atoms in the primitive cell, and ended within 0.03 Å of the higher symmetry of space group C2/m."]}, "run_times": {"this_property": ["HSE06 single point with band energies, 2 runs (10 atoms): 6 s (12 k-points, bands at 1 k-point) and 23 s (30 k-points, bands at 3 k-points) on 16 vCPUs.", "HSE06+SOC single point with band energies (10 atoms, 12 k-points, bands at 1 k-point): 89 s on 16 vCPUs (Intel Xeon).", "Together these used 31 vCPU-minutes."]}}